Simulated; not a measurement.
{"formula": "Bi2CuMnS5", "space_group": "Cmc2_1", "property": "orbital make-up of the electronic states", "method": {"name": "r²SCAN, with Löwdin's projections of the states", "program": "our DFT code", "known_error": "In our tests on 61 crystals, our DFT code and VASP agreed within 0.05 eV on a centre and 1 point on a share nine times in ten, but another choice of orbitals often changes a share by 10 to 60% of itself, and typically moves a centre by 0.1 eV, or by 0.3 for an early metal's d and 0.7 for a metal's p."}, "notes": ["Our DFT code projects the states on free atoms' orbitals, made orthogonal by Löwdin's method, and our own script averages over energy, so counts and shares are approximate.", "A shell's centre is the mean energy of the middle 80% of its filled states, over all its element's atoms, and its marks are the means around their 10% and 90% points. Its count includes its share of the bonds, so a formally empty shell has one too.", "Energies are from the Fermi level, and states are counted down to −12 eV, or −17 for Bi 6s, Bi 6p and S 3p. A shell may have gaps between its marks, so its centre is a mean and needn't be a level. Weight in a distant band can pull a mark far out, and the centre too.", "Densities of states are of both spins, and are converged to about 5%, except beside narrow peaks and in dips. Those at the Fermi level are averaged over about 0.1 eV, so beside a steep edge they take in its tail.", "The rest of the states lies in shells that aren't named, such as most elements' outer s, or in no orbital, as between the atoms. Most metals' empty p shells aren't projected on, so their neighbours' counts and shares take in part of that weight.", "These states are calculated without spin–orbit coupling, which would split Bi 6p.", "The remaining notes are on the crystal's structure and ground state.", "Without a U, r²SCAN can turn an insulating sulfide or selenide with moments into a metal, as r²SCAN did GaV₄S₈ in our tests, though most such metals had no gap in HSE06 either.", "r²SCAN can give a metal moments that are too large, or that the real one lacks, and can choose the wrong order."], "structure": {"cell": {"a": 3.853, "b": 17.831, "c": 11.555}, "sites": [["Bi", "4a", 0, 0.0996, 0], ["Bi", "4a", 0, 0.1484, 0.4037], ["Cu", "4a", 0, 0.4256, 0.173], ["Mn", "4a", 0, 0.2007, 0.7315], ["S", "4a", 0, 0.0686, 0.7739], ["S", "4a", 0, 0.2921, 0.3791], ["S", "4a", 0, 0.3073, 0.0865], ["S", "4a", 0, 0.339, 0.738], ["S", "4a", 0, 0.4975, 0.0107]], "relaxed_in": "r²SCAN", "starting_structure": "a calculated one from the Alexandria database"}, "values": {"filled_shells": {"Bi 6s": {"electrons_per_atom": 1.9, "centre_eV": -10.77, "lower_mark_eV": -14.4, "upper_mark_eV": -4.7}, "Bi 6p": {"electrons_per_atom": 2.2, "centre_eV": null, "lower_mark_eV": null, "upper_mark_eV": -1.6}, "Cu 3d": {"electrons_per_atom": 9.6, "centre_eV": -2.25, "lower_mark_eV": -4.0, "upper_mark_eV": -0.8}, "Mn 3d": {"electrons_per_atom": 5.3, "centre_eV": -3.33, "lower_mark_eV": -4.8, "upper_mark_eV": -1.4}, "S 3p": {"electrons_per_atom": 4.8, "centre_eV": -3.2, "lower_mark_eV": -5.5, "upper_mark_eV": -0.9}}, "states_at_the_fermi_level_per_eV_per_atom": 0.25, "mean_states_per_eV_per_atom_in_ranges_from_the_fermi_level": {"−1.5 to 0 eV": 0.59, "−0.3 to 0 eV": 0.27, "0 to 0.3 eV": 0.24, "0 to 1.5 eV": 0.1}, "shares_at_the_fermi_level_percent": {"S 3p": 58, "Mn 3d": 17, "Cu 3d": 16, "Bi 6p": 4, "Bi 6s": 1, "the rest": 4}, "states_at_the_fermi_level_per_eV_per_atom_of_its_element": {"Bi 6s": 0.006, "Bi 6p": 0.047, "Cu 3d": 0.37, "Mn 3d": 0.38, "S 3p": 0.26}}, "ground_state": {"method": "r²SCAN", "program": "our DFT code", "energy_above_hull_meV_per_atom": 60, "magnetic_order": "ferromagnetic"}, "notes_on_the_results": {"notes": ["Part of Bi 6p lies far down, among the s bands, which pull its lower mark down to −12.5 eV, and can pull its centre too, which comes out at −4.74 eV, so neither is given as a value.", "Within 1.5 eV of the Fermi level the density of states, per eV and atom and averaged over about 0.1 eV, is highest (0.79) at the lower end of that range. Unaveraged, it is under 0.002, as in a gap or a very light band, from about +0.48 to +1.23 eV."]}, "run_times": {"this_property": ["Our DFT code, r²SCAN single point with density of states (18 atoms, 300 k-points, 1,734-point k-mesh for the density of states, spin-polarised): 8.7 min on 16 vCPUs (AMD EPYC)."]}}